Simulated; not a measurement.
{"formula": "BaSr3N2H2", "space_group": "Cm", "property": "Bader charges", "method": {"name": "r²SCAN, with Bader's analysis of the density", "program": "our DFT code", "known_error": "In our tests on over 100 crystals, our DFT code's and VASP's mean charges of an element differed by 0.01 e in the median, and by about 0.3 e at most, in perchlorates, where our DFT code's match a calculation with all the electrons."}, "notes": ["A Bader charge is not an oxidation state: in a salt it's usually smaller, and in an alloy it also counts how the atoms share the space.", "Our own script averages the atoms' charges, and gives any maximum of the density on a bond between two like atoms of a non-metal or metalloid to those atoms.", "The remaining notes are on the crystal's structure and ground state.", "The gap in r²SCAN is typically 20 to 30% too narrow, by our tests."], "structure": {"cell": {"a": 13.107, "b": 3.845, "c": 6.686, "beta": 100}, "sites": [["Ba", "2a", 0, 0, 0], ["Sr", "2a", 0.2195, 0, 0.7386], ["Sr", "2a", 0.507, 0, 0.5016], ["Sr", "2a", 0.7205, 0, 0.2436], ["N", "2a", 0.1113, 0, 0.3752], ["N", "2a", 0.6162, 0, 0.869], ["H", "2a", 0.3501, 0, 0.1414], ["H", "2a", 0.8573, 0, 0.6011]], "relaxed_in": "r²SCAN", "starting_structure": "a calculated one, made by putting other elements into a structure from the Materials Project or the Crystallography Open Database and relaxing it with the learned potential PET-OMat"}, "values": {"mean_charges_e": {"Ba": 1.25, "Sr": 1.41, "N": -1.94, "H": -0.8}, "mean_basin_volumes_Å3": {"Ba": 28.3, "Sr": 20.3, "N": 21.3, "H": 17.1}}, "ground_state": {"method": "r²SCAN", "program": "our DFT code", "energy_above_hull_meV_per_atom": 11, "magnetic_order": "none"}, "run_times": {"this_property": ["Our DFT code, r²SCAN single point with Bader charges (8 atoms, 240 k-points): 24 s on 4 vCPUs (Intel Xeon)."]}}